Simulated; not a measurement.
{"formula": "Cu2CoF8", "space_group": "P-1", "property": "altermagnetism and spin splitting", "method": {"name": "r²SCAN+U+rVV10 (U = 3 eV on Cu and 2.3 eV on Co)", "program": "dft", "known_error": "Its classing of a given order agreed with a second analysis for all 137 antiferromagnets in our tests, so it is as sure as the calculated order and structure."}, "notes": ["These values belong to the calculated collinear order, which may well not be the real one, and another order would have others.", "In the calculated order, spins are opposed in all of the Cu–Cu pairs at 2.86 Å and in none of the Co–Cu pairs at 3.03 Å. The real crystal's pattern can be another.", "The remaining notes are on the crystal's structure and ground state.", "In our tests on five chlorides and bromides, the gap in r²SCAN with a U was up to 1.5 eV too narrow. We have tested no fluoride, whose gap may be several eV too narrow.", "r²SCAN+U+rVV10 can choose the wrong magnetic order, or give one to a crystal that really has none.", "Where Cu is beyond divalent, the gap and the moments can be false: r²SCAN with a U gave both to LaCuO₃, whose films are paramagnetic metals (Wang et al., arXiv:2504.07369, 2025).", "With a U, an order of the d orbitals can distort a crystal far more than it really does."], "values": {"is_altermagnet": false, "largest_spin_moment_within_a_sphere_μB": 3.09}, "structure": {"cell": {"a": 4.779, "b": 5.129, "c": 5.431, "alpha": 88.77, "beta": 76.53, "gamma": 84.52}, "sites": [["Cu", "2i", 0.4785, 0.2718, 0.3606], ["Co", "1a", 0, 0, 0], ["F", "2i", 0.2214, 0.1425, 0.1885], ["F", "2i", 0.2467, 0.6782, 0.9608], ["F", "2i", 0.2719, 0.605, 0.4573], ["F", "2i", 0.2866, 0.0774, 0.6806]], "relaxed_in": "r²SCAN+U+rVV10 (U = 3 eV on Cu and 2.3 eV on Co)", "starting_structure": "a calculated one from the Alexandria database"}, "ground_state": {"method": "r²SCAN+U+rVV10", "program": "dft", "energy_above_hull_meV_per_atom": 84, "magnetic_order": "antiferromagnetic"}, "notes_on_the_results": {"notes": ["It isn't an altermagnet, since a translation takes one spin's atoms to the other's, which makes the two spins' bands the same at every k-point. None of the orders that were searched is one.", "The remaining notes are on the crystal's structure and ground state.", "The crystal's relaxation began in space group C2/m with 11 atoms in the primitive cell, and didn't keep that symmetry."]}}